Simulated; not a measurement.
{"formula": "BiSbTeO6", "space_group": "P-31c", "property": "orbital make-up of the electronic states", "method": {"name": "r²SCAN, with Löwdin's projections of the states", "program": "our DFT code", "known_error": "In our tests on 61 crystals, our DFT code and VASP agreed within 0.05 eV on a centre and 1 point on a share nine times in ten, but another choice of orbitals often changes a share by 10 to 60% of itself, and typically moves a centre by 0.1 eV, or by 0.3 for an early metal's d and 0.7 for a metal's p."}, "notes": ["Our DFT code projects the states on free atoms' orbitals, made orthogonal by Löwdin's method, and our own script averages over energy, so counts and shares are approximate.", "A shell's centre is the mean energy of the middle 80% of its filled states, over all its element's atoms, and its marks are the means around their 10% and 90% points. Its count includes its share of the bonds, so a formally empty shell has one too.", "What a shell has below the lowest energy that is counted, as in the 2s bands of N, O and F, is left out, so its count can be short.", "Energies are from the valence-band top, and states are counted down to −12 eV, or −17 for Bi 6s, Sb 5s and Te 5s. A shell may have gaps between its marks, so its centre is a mean and needn't be a level. Weight in a distant band can pull a mark far out, and the centre too.", "The shares of the highest filled and the lowest empty state are means over any states that are degenerate with them. Those within 0.3 eV can differ, since a flatter band nearby can outweigh that state.", "The rest of the states lies in shells that aren't named, such as most elements' outer s, or in no orbital, as between the atoms.", "These states are calculated without spin–orbit coupling, which would split Bi 6p, Sb 5p and Te 5p.", "The remaining notes are on the crystal's structure and ground state.", "The gap in r²SCAN is typically 20 to 30% too narrow, by our tests.", "With spin–orbit coupling a gap in r²SCAN is usually too narrow, so it needn't be nearer the real one than the gap without."], "values": {"filled_shells": {"Bi 6s": {"electrons_per_atom": 1.9, "centre_eV": -9.59, "lower_mark_eV": -11.4, "upper_mark_eV": -2.1}, "Bi 6p": {"electrons_per_atom": 1.2, "centre_eV": -5.17, "lower_mark_eV": -7.4, "upper_mark_eV": -3.0}, "Sb 5s": {"electrons_per_atom": 0.7, "centre_eV": -9.38, "lower_mark_eV": -11.5, "upper_mark_eV": -7.7}, "Sb 5p": {"electrons_per_atom": 1.0, "centre_eV": -6.15, "lower_mark_eV": -7.1, "upper_mark_eV": -4.4}, "Te 5s": {"electrons_per_atom": 1.7, "centre_eV": -9.11, "lower_mark_eV": -12.1, "upper_mark_eV": -0.5}, "Te 5p": {"electrons_per_atom": 1.7, "centre_eV": -6.18, "lower_mark_eV": -7.1, "upper_mark_eV": -4.4}, "O 2p": {"electrons_per_atom": 5.0, "centre_eV": -4.05, "lower_mark_eV": -7.4, "upper_mark_eV": -2.0}}, "shares_within_0.3_eV_of_the_valence_band_top_percent": {"O 2p": 69, "Te 5s": 20, "Bi 6s": 5, "Bi 6p": 2, "the rest": 4}, "shares_within_0.3_eV_of_the_conduction_band_bottom_percent": {"Bi 6p": 33, "Te 5p": 24, "O 2p": 14, "Sb 5s": 7, "Sb 5p": 5, "the rest": 16}, "shares_of_the_highest_filled_state_percent": {"O 2p": 70, "Te 5s": 20, "Bi 6s": 6, "the rest": 3}, "shares_of_the_lowest_empty_state_percent": {"Te 5p": 38, "Bi 6p": 28, "Sb 5p": 9, "O 2p": 8, "the rest": 16}}, "structure": {"cell": {"a": 5.536, "c": 9.78}, "sites": [["Bi", "2b", 0, 0, 0], ["Sb", "2c", "1/3", "2/3", 0.25], ["Te", "2d", "2/3", "1/3", 0.25], ["O", "12i", 0.0256, 0.3723, 0.1377]], "relaxed_in": "r²SCAN", "starting_structure": "a calculated one from the Alexandria database"}, "ground_state": {"method": "r²SCAN", "program": "our DFT code", "energy_above_hull_meV_per_atom": 169, "magnetic_order": "none"}, "run_times": {"this_property": ["Our DFT code, r²SCAN single point with density of states (18 atoms, 108 k-points, 864-point k-mesh for the density of states): 20 s on 16 vCPUs (AMD EPYC)."]}}